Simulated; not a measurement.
{"what": "The passage of one K atom through monolayer h-BN with a single B vacancy.", "series": ["Metals through monolayer h-BN with a single B vacancy (the metal changes)", "K through openings in monolayer h-BN (the opening changes)"], "method": "Plane-wave PAW DFT in our DFT code, with a smooth cutoff about 510 eV, Gaussian smearing of 0.01 eV, a dipole correction and a search for lower electronic states at each minimum and top. Structures, and every value that names no other method, are from r²SCAN+rVV10 on Γ alone, at its own lattice constant. The values of HSE06+rVV10, rev-vdW-DF2, RPBE are single points at those structures, and not their own minima or saddles. HSE06's rVV10 has our DFT code's own fitted damping. RPBE has no dispersion. The periodic cell is neutral, with one guest, and the sheet free-standing, with no substrate, metal film or field. Energies are static, with no zero-point or thermal terms, and with collinear spin and no spin–orbit coupling.", "search": "The learned potential PET-MAD-S 1.6 proposed the structures: it dropped the atom on up to ten spots of each face (or of one, where they're alike) and put it at 16 random places in the sheet, all within 2.3 Å of the defect's middle, and relaxed 15 ways through, of which 1 had its minima relaxed in DFT. The minima and tops given here were then relaxed in r²SCAN+rVV10, with every atom free and the cell fixed, the tops by a climbing elastic band. The atom was also dropped into the widest channel in r²SCAN+rVV10 itself. The path is the lowest over all those hops, which may be joined through copies by symmetry. Hops that looked far lower than the highest weren't climbed. No path was tried on which the atom stays behind in place of one of the sheet's, so a lower route may exist.", "lab_check": "The barriers are unchecked, as we found no measured one for a metal's passage through a known opening. Against related measurements, mostly on supported sheets or bulk crystals, r²SCAN+rVV10 missed two of our marks. Taking a top under the free atom's energy plus 0.3 eV as passable, it gave 4 of 5 reported outcomes (3 of them inferred with DFT's help), but not the only one that was blocked, Au at bilayer silica. For K on graphene it gave a binding 46% (0.46 eV) stronger, and a height just over 7% lower, than those on graphite, against marks of 25% and 7%. It met our marks on 6 bond lengths in graphene's holes (1.2% off on average; 4 are EXAFS fits of N-doped carbon powders) and on adatoms' sites and magnetism (5 of 6 right, but not Co's site).", "known_errors": "The search can miss a lower path or minimum. A second one, with other random starts and twice the effort, moved 5 of 58 random cases' barriers by over 0.1 eV: one down by 0.4 eV (53%), and four up by 8 to 14%. Another learned potential led DFT to a barrier over 0.1 eV lower in 2 of 27 (by 4 to 5%), and to such a deeper minimum in 1 of 28 (by 7% of its binding). Cells about twice as large moved 10 barriers by 0.05 eV on average (1.5% of their mean, but 45% of the smallest), and their binding energies by up to 7%, though the cases that depend most on the k-mesh weren't among them. In 4 cases VASP, on the same structures, differed by up to 0.02 eV in the barrier (at most 8%) and up to 0.13 eV in the binding energy (29% of that one).", "definitions": "A minimum counts if the guest has pulled none of the sheet's atoms from its place and lies within 3.1 Å of the defect's axis, or else only where no other was found. A landing is the lowest such one that an atom dropped from that side relaxed into, which can lie within the sheet, or at which the proposed paths stopped at over 0.5 Å from the middle on that side, if the way from there has the same top. A barrier is the path's top over that landing, so it leaves out the energy to get away again afterwards. The binding energy is the free atom's and the empty sheet's, less that of the deepest minimum that counts, which needn't lie on the path. A height is over the sheet's middle plane, as that lies about the atom. The solid metal is bcc K.", "empty_sheet": {"cell": "N36B35", "unstrained_lattice_constant_A": 2.499, "faces_are_alike": true, "widest_straight_channel_radius_to_the_nuclei_A": 1.56, "buckling_A": 0.51, "cell_moment_muB": {"r²SCAN+rVV10": 1.0, "HSE06+rVV10": 1.0, "rev-vdW-DF2": 1.0, "RPBE": 1.0}, "highest_filled_and_lowest_empty_level_from_the_upper_vacuum_eV": {"r²SCAN+rVV10": [-6.07, -4.8], "HSE06+rVV10": [-6.62, -4.47]}, "about": "This is the lowest form that was found from starts near the plain cut. One whose atoms have hopped to other sites could be lower.", "largest_move_as_the_opening_relaxed_A": 0.3}, "free_atom_moment_muB": {"r²SCAN+rVV10": 1.0, "HSE06+rVV10": 1.0, "rev-vdW-DF2": 1.0, "RPBE": 1.0}, "energies": {"barrier_from_above_eV": {"r²SCAN+rVV10": 5.72, "HSE06+rVV10": 5.82, "rev-vdW-DF2": 5.43, "RPBE": 5.44}, "binding_energy_eV": {"r²SCAN+rVV10": 4.22, "HSE06+rVV10": 4.17, "rev-vdW-DF2": 4.18, "RPBE": 3.76}, "top_over_the_free_atom_eV": {"r²SCAN+rVV10": 1.5, "HSE06+rVV10": 1.65, "rev-vdW-DF2": 1.26, "RPBE": 1.68}, "deepest_minimum_over_the_solid_metal_eV": {"r²SCAN+rVV10": -3.3}, "top_over_the_solid_metal_eV": {"r²SCAN+rVV10": 2.42}, "deepest_minimum_over_an_adatom_on_the_perfect_sheet_eV": {"r²SCAN+rVV10": -4.03, "HSE06+rVV10": -3.98, "rev-vdW-DF2": -3.96, "RPBE": -3.84}, "top_over_an_adatom_on_the_perfect_sheet_eV": {"r²SCAN+rVV10": 1.69, "HSE06+rVV10": 1.84, "rev-vdW-DF2": 1.47, "RPBE": 1.6}}, "agreement": {"barrier_from_above": "The 4 functionals span 0.39 eV (7% of r²SCAN+rVV10's value), and agree on the sign.", "binding_energy": "The 4 functionals span 0.46 eV (11% of r²SCAN+rVV10's value), and agree on the sign.", "top_over_the_free_atom": "The 4 functionals span 0.42 eV (28% of r²SCAN+rVV10's value), and agree on the sign."}, "rates": {"about": "log₁₀ of the passages a second of an atom at the upper landing, by Arrhenius's law with an assumed, and not calculated, attempt frequency of 10¹³ per second. It leaves out getting away on the far side, and the atom's leaving by easier ways.", "at_100_C": {"r²SCAN+rVV10": -64.3, "HSE06+rVV10": -65.6, "rev-vdW-DF2": -60.3, "RPBE": -60.5, "spread_in_decades": 5.3}, "at_400_C": {"r²SCAN+rVV10": -29.8, "HSE06+rVV10": -30.6, "rev-vdW-DF2": -27.7, "RPBE": -27.7, "spread_in_decades": 2.9}}, "landing_from_above": {"height_A": 2.33, "nearest_neighbours_A": {"N": [2.66, 2.66, 2.66]}, "guest_hirshfeld_moment_muB": 0.01, "guest_bader_charge_e": 0.88, "largest_move_of_a_sheet_atom_A": 0.62, "cell_moment_muB": {"r²SCAN+rVV10": 2.0, "HSE06+rVV10": 2.0, "rev-vdW-DF2": 2.0, "RPBE": 2.0}, "highest_filled_and_lowest_empty_level_from_the_upper_vacuum_eV": {"r²SCAN+rVV10": [-4.98, -2.98], "HSE06+rVV10": [-5.43, -2.66]}}, "top_of_the_path": {"height_A": 0.09, "nearest_neighbours_A": {"N": [2.18, 2.18, 2.18, 2.77, 2.77], "B": [2.59, 2.59, 2.6, 2.6, 2.73, 2.73]}, "guest_hirshfeld_moment_muB": 0.15, "guest_bader_charge_e": 0.78, "largest_move_of_a_sheet_atom_A": 1.46, "cell_moment_muB": {"r²SCAN+rVV10": 2.0, "HSE06+rVV10": 2.0, "rev-vdW-DF2": 2.0, "RPBE": 2.0}, "highest_filled_and_lowest_empty_level_from_the_upper_vacuum_eV": {"r²SCAN+rVV10": [-4.99, -4.43], "HSE06+rVV10": [-5.19, -4.14]}, "energy_of_bending_the_sheet_alone_eV": 2.44}, "path": {"about": "From above to below, in r²SCAN+rVV10. Energies count from the landing from above, and the images' include the smearing's entropy.", "steps": [{"minimum_eV": 0.0, "height_A": 2.33, "nearest_neighbours_A": {"N": [2.66, 2.66, 2.66]}}, {"hop": "climbed", "top_eV": 5.72, "images_height_A": [2.33, 2.28, 1.88, 0.09, -0.99, -1.91, -2.18, -2.26, -2.33], "images_eV": [0.0, 0.11, 1.73, 5.72, 3.77, 0.97, 0.3, 0.07, 0.0], "images_cell_moment_muB": [2.0, 2.0, 2.0, 2.0, 2.0, 2.0, 2.0, 2.0, 2.0]}, {"minimum_eV": 0.0, "height_A": -2.33, "nearest_neighbours_A": {"N": [2.66, 2.66, 2.66]}}], "crosses_this_far_from_the_axis_A": 0.1}, "structures": {"about": "Cartesian positions in Å, from r²SCAN+rVV10, of the guest and of 24 of the sheet's atoms about its way.", "cell": [[14.996, 0.0, 0.0], [-7.498, 12.987, 0.0], [0.0, 0.0, 14.0]], "empty": ["N 1.34 -0.78 0.00", "B -1.26 2.16 0.10", "N 0.02 1.59 0.26", "N -1.25 3.62 0.09", "B 1.22 -2.18 0.00", "N 2.50 -2.89 0.01", "B 2.50 0.03 0.00", "N 3.75 -0.72 -0.01", "B 1.28 2.18 0.10", "N 2.52 1.46 0.01", "B 0.00 4.34 0.08", "N 1.26 3.63 0.08", "B 3.74 -2.16 0.00", "B 3.76 2.18 0.00", "N -3.76 -0.73 -0.09", "B -3.75 -2.17 -0.08", "N -2.51 -2.91 -0.08", "B -2.50 0.01 -0.10", "N -1.37 -0.81 -0.26", "B -3.75 2.16 0.00", "N -2.50 1.44 0.00", "B 0.00 -4.35 0.00", "B -1.25 -2.20 -0.10", "N -0.01 -2.91 -0.02"], "landing_from_above": ["K 0.00 0.01 2.52", "N 1.34 -0.77 0.35", "B -1.25 2.16 0.14", "N 0.00 1.54 0.35", "N -1.25 3.62 0.04", "B 1.25 -2.16 0.15", "N 2.51 -2.89 0.04", "B 2.50 0.00 0.14", "N 3.76 -0.72 0.04", "B 1.25 2.16 0.14", "N 2.51 1.45 0.10", "B 0.00 4.33 0.00", "N 1.25 3.62 0.04", "B 3.75 -2.17 0.01", "B 3.75 2.16 0.01", "N -3.76 -0.72 0.04", "B -3.75 -2.17 0.01", "N -2.51 -2.89 0.04", "B -2.50 0.00 0.15", "N -1.33 -0.77 0.36", "B -3.75 2.16 0.01", "N -2.51 1.45 0.10", "B 0.00 -4.33 0.01", "B -1.25 -2.16 0.15", "N 0.00 -2.89 0.11"], "top_of_the_path": ["K 0.09 -0.05 0.27", "N 1.53 -0.88 -1.13", "B -1.23 2.28 0.77", "N 0.12 1.94 1.15", "N -1.26 3.66 0.34", "B 1.32 -2.18 -0.57", "N 2.54 -2.93 -0.34", "B 2.54 -0.06 -0.57", "N 3.80 -0.73 -0.34", "B 1.29 2.25 0.34", "N 2.42 1.40 -0.12", "B 0.00 4.36 0.12", "N 1.26 3.66 0.05", "B 3.78 -2.18 -0.32", "B 3.71 2.14 -0.14", "N -3.80 -0.74 0.34", "B -3.78 -2.18 0.12", "N -2.54 -2.92 0.05", "B -2.59 -0.08 0.77", "N -1.62 -1.08 1.15", "B -3.72 2.15 0.42", "N -2.45 1.41 0.70", "B 0.00 -4.28 -0.13", "B -1.31 -2.24 0.34", "N 0.00 -2.80 -0.12"]}, "run_times": ["relaxation with r²SCAN+rVV10 in our DFT code (2 atoms): 4 s on 8 vCPUs (AMD EPYC).", "starting structures, relaxed by the learned potential PET-MAD-S 1.6 (71 atoms): 75 s on 4 vCPUs (AMD EPYC).", "r²SCAN+rVV10 relaxations in our DFT code, with searches for lower electronic states, 17 runs (71 to 72 atoms): 71 to 255 s each on 16 vCPUs (AMD EPYC).", "a search for resting places and paths, by the learned potential PET-MAD-S 1.6 (72 atoms): 778 s on 8 vCPUs (AMD EPYC).", "r²SCAN+rVV10 climbing elastic band in our DFT code, with a search for lower electronic states at its top (72 atoms): 598 s on 16 vCPUs (AMD EPYC).", "single points in our DFT code, with searches for lower electronic states, by r²SCAN+rVV10, rev-vdW-DF2, RPBE, 4 runs (1 to 72 atoms): 69 to 258 s each on 16 vCPUs (AMD EPYC).", "HSE06+rVV10 single point in our DFT code, started from r²SCAN+rVV10's, with searches for lower electronic states, 4 runs (1 to 72 atoms): 12 to 41 s each on one H200.", "single points in our DFT code, with searches for lower electronic states, by r²SCAN+rVV10 (71 atoms): 86 s on 16 vCPUs (AMD EPYC).", "r²SCAN+rVV10 relaxation of the solid metal in our DFT code (1 atoms): 16 s on 8 vCPUs (AMD EPYC)."]}